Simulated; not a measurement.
{"formula": "Ag2MnCr2Se6", "space_group": "C2/m", "property": "electronic permittivity and Born charges", "method": {"name": "HSE06 perturbation theory, with the ions held, on the structure from r²SCAN, in its magnetic order", "program": "dft", "known_error": "In our tests of HSE06 on 15 magnetic insulators, beside four in which it gave no value or didn't finish, the electronic permittivity was typically 6% from the measured one, and no crystal's mean error was much over 10%, except in two compounds of Eu, whose values were 20 and 51% too high."}, "notes": ["The structure's stability wasn't tested in HSE06.", "The remaining notes are on the crystal's structure and ground state.", "r²SCAN can choose the wrong magnetic order, or give one to a crystal that really has none."], "caution": "Some of these results are doubtful; see the notes after them.", "structure": {"cell": {"a": 6.359, "b": 11.011, "c": 6.921, "beta": 77.66}, "sites": [["Ag", "4g", 0, 0.1407, 0], ["Mn", "2c", 0, 0, 0.5], ["Cr", "4h", 0, 0.3322, 0.5], ["Se", "4i", 0.2812, 0, 0.7033], ["Se", "8j", 0.2113, 0.1667, 0.2934]], "relaxed_in": "r²SCAN", "starting_structure": "a calculated one from the Alexandria database"}, "values": {"electronic_permittivity": null, "refractive_index": null, "principal_refractive_indices": null, "birefringence": null, "reflectance_below_the_gap": null, "electronic_polarisability_Å3_per_formula_unit": null, "electronic_permittivity_tensor": null, "born_charges_e": null}, "ground_state": {"method": "r²SCAN", "program": "dft", "energy_above_hull_meV_per_atom": 31, "magnetic_order": "antiferromagnetic"}, "notes_on_the_results": {"notes": ["The numbers that follow are only as calculated, and are too unsure to count as results. The response to a field didn't converge with the k-points of our usual mesh, and a run on a finer one gave no result.", "Electronic permittivity ε∞, with the ions held: 17.29 along b, and from 9.21 to 15.27 in the plane of a and c, with a mean of 13.92. Well below the gap and above the vibrations, the mean gives a refractive index of 3.732, and the birefringence is 1.123.", "Born charges in e, as means over directions: Ag +1.56 (principal values +1.18, +1.23 and +2.29), Mn +1.75 (principal values +0.26, +2.14 and +2.86), Cr +2.28 (principal values +0.47, +2.85 and +3.51), Se1 −1.56 (principal values −2.07, −1.62 and −0.99), Se2 −1.58 (principal values −2.15, −2.04 and −0.55).", "Where the gap without exact exchange is narrow or closed, as it is here, HSE06's electronic permittivity can be far off.", "The remaining notes are on the crystal's structure and ground state.", "The crystal's relaxation moved far from the starting structure.", "Calculated moments can open a gap as narrow as this crystal's in one that is really a metal, as r²SCAN's do in TaSe₂, though a real gap may also be wider."]}, "run_times": {"this_property": ["HSE06 single point (22 atoms, 24 k-points, spin-polarised): 1.9 min on 16 vCPUs (AMD EPYC).", "HSE06 DFPT permittivity and Born charges with their ground state (22 atoms, 24 k-points, spin-polarised): 1.7 h on 32 vCPUs (AMD EPYC).", "PBEsol+U single point, 12 runs (22 atoms, spin-polarised): from 17 s (12 k-points, light settings) to 82 s (24 k-points) on 4 vCPUs, summing to 7.8 min.", "PBEsol+U single point (22 atoms, 189 k-points, spin-polarised): 96 s on 16 vCPUs (Intel Xeon).", "PBEsol+U search for the lowest filling of the orbitals, 2 runs (22 atoms, 9 k-points, spin-polarised, light settings): 13 to 84 s each on 4 vCPUs (Intel Xeon).", "PBEsol+U single point with band energies (22 atoms, 189 k-points, bands at 145 k-points, spin-polarised): 2.4 min on 16 vCPUs (Intel Xeon).", "HSE06 DFPT permittivity and Born charges with their ground state, out of memory (22 atoms, 108 k-points, spin-polarised): 6.3 h on 32 vCPUs (Intel Xeon).", "Together these used 260 vCPU-hours."]}}